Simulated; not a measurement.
{"formula": "BaMgSn6", "space_group": "P4/mmm", "property": "Bader charges", "method": {"name": "r²SCAN, with Bader's analysis of the density", "program": "our DFT code", "known_error": "In our tests on over 100 crystals, our DFT code's and VASP's mean charges of an element differed by 0.01 e in the median, and by about 0.3 e at most, in perchlorates, where our DFT code's match a calculation with all the electrons."}, "notes": ["Sites are numbered by element in the order of the structure's list, and are given only where an element's atoms differ by 0.05 e or more.", "A Bader charge is not an oxidation state: in a salt it's usually smaller, and in an alloy it also counts how the atoms share the space.", "Our own script averages the atoms' charges, and gives any maximum of the density on a bond between two like atoms of a non-metal or metalloid to those atoms.", "Electrons between the atoms, as in an electride, count as an atom's unless the density has a maximum there.", "The values leave out spin–orbit coupling.", "The remaining notes are on the crystal's structure and ground state.", "r²SCAN puts grey tin, the reference for Sn, about 0.1 eV per atom too far below white tin, the metal (against the real difference in Mehl et al., arXiv:2010.07168). So a metal's formation energy can be about 0.1 eV too high for each Sn atom, as our fit to measured intermetallics also finds, with a wide scatter. That changes its energy above the hull only where elemental Sn is a competing phase."], "values": {"mean_charges_e": {"Ba": 1.28, "Mg": 1.4, "Sn": -0.45}, "charges_of_unlike_sites_e": {"Sn1": -0.11, "Sn2": -0.62}, "mean_basin_volumes_Å3": {"Ba": 30.1, "Mg": 9.1, "Sn": 34.9}}, "structure": {"cell": {"a": 5.708, "c": 7.628}, "sites": [["Ba", "1a", 0, 0, 0], ["Mg", "1b", 0, 0, 0.5], ["Sn", "2h", 0.5, 0.5, 0.1927], ["Sn", "4i", 0, 0.5, 0.3118]], "relaxed_in": "r²SCAN", "starting_structure": "a calculated one from the Alexandria database"}, "ground_state": {"method": "r²SCAN", "program": "our DFT code", "energy_above_hull_meV_per_atom": 138, "magnetic_order": "none"}, "run_times": {"this_property": ["Our DFT code, r²SCAN single point with Bader charges (8 atoms, 360 k-points): 34 s on 4 vCPUs (Intel Xeon)."]}}